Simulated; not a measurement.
{"material": "perovskite CaTiO₃, as a (111) film at 0% biaxial strain", "wanted": "its permittivity, soft modes and gap, as a capacitor's dielectric", "series": ["perovskite ATiO₃, as a (111) film at 0% biaxial strain: A changes", "perovskite CaTiO₃, as a (hkl) film at 0% biaxial strain: the film's plane changes", "perovskite CaTiO₃, as a (111) film under biaxial strain: the strain changes", "perovskite CaMO₃, as a (111) film at 0% biaxial strain: M changes"], "method": "Plane-wave PAW DFT in VASP 6.6.1 (a patched build, r10), at 0 K and without spin, in a neutral periodic cell, Ca₄Ti₄O₁₂. It has a cutoff of 600 eV, mostly the GW potentials, a correction for Pulay stress, and 16 k-points, moved a quarter of a step off Γ. The learned potential PET-MAD searched for distortions from 33 shaken starts, and PBEsol relaxed its lowest 2 minima and went on from the lowest. Each functional relaxed the atoms and the lattice itself, and went on downhill wherever a vibration at Γ was unstable, alone or with a strain, whose stiffness was taken from the learned potential. So only distortions with this cell's period were tried. The film is a bulk cell with no surfaces, which can stretch and shear out of its plane. Its strain is counted from the stress-free cell's lattice in the same functional, made cubic at its own volume, and is positive in tension. Force constants are by central differences: along all 57 directions in PBEsol, and along the soft and polar ones (13 in r²SCAN+rVV10 and 12 in the LDA) in the others, with PBEsol's between the rest. Optical permittivities and Born charges are by perturbation theory, which VASP doesn't have for meta-GGAs. So each permittivity that is labelled r²SCAN+rVV10 has that functional's structure and forces, but PBEsol's optical part and Born charges on that structure. For fields of 1 MV/cm, the atoms are relaxed at fixed strain under the field's forces on their zero-field Born charges, with the symmetry that the field leaves. Gaps are on a finer mesh through Γ. A hybrid's is for the r²SCAN+rVV10 structure, as PBEsol's gap there plus the hybrid's change from it on a coarse mesh. The dielectric-dependent hybrid is PBE0 with its share of exact exchange set to 1 over PBEsol's mean optical permittivity there.", "definitions": "Permittivities are relative and at fixed strain, for one domain with classical ions at 0 K, and have no part from moving walls, hopping defects or carriers. a, b and c are the conventional axes of the ideal perovskite structure, as this cell deforms them. Where it shears them, values along a, b and c are along the three perpendicular directions that lie nearest to them. A mean is a third of the trace. A numerical range is for every force constant being 0.1 eV/Å² stiffer or softer, and a permittivity is given as over a value where a direction that carries a dipole is too flat to resolve. The permittivity between two fields is the change in electric displacement over the change in field, each applied to the relaxed cell. An axis's soft mode is the lowest transverse vibration that gives at least a tenth of the ions' permittivity along it, or else the one that gives most. Where several give about a tenth, a slight change in the forces can change which that is. Even with no strain, a film's plane can split equal vibrations, and so their share. Vibrations within 5 per cm of each other count as one. A negative frequency is an imaginary one. A polar distortion is one that allows a polarisation which the ions on their ideal sites wouldn't, and may be only a dopant's off-centring. Shifts are from the nearest ideal sites, less the anions' mean shift. Their polarisation has no part from the electrons, and includes that of the atoms that move around a dopant or vacancy, which isn't ferroelectricity. Space groups hold within 0.012 Å, and coordinations are Hoppe's effective ones. A cell's framework is the bonds of the cations on Ti's sites, up to 1.3 times each one's mean length. The cell counts as its phase while it keeps most of the ideal framework's bonds, gains few others, and keeps roughly its shape, so it may be tilted, distorted, or rebuilt around a dopant.", "known_errors": ["Against measurements, where the first method is judged by marks that were set beforehand. In these checks alone, a cell with any polar distortion counts as having a 1/ε of 0, since none of the measured crystals is ferroelectric.", "1/ε of titanates and KTaO₃ at room temperature, in r²SCAN+rVV10, PBEsol and the LDA: 5 values are off by a mean 46%, 61% and 32%, or with signs −43%, −61% and −12% (mark 20%). That misses. Scored again afterwards, with each polar cell's own permittivity: 5 values are off by a mean 36%, 42% and 32%, or with signs −33%, −41% and −12%.", "1/ε of rutile, titanates and BaZrO₃ under 50 K, in r²SCAN+rVV10, PBEsol and the LDA: 6 values are off by a mean 32%, 49% and 31%, or with signs −27%, −49% and −2.7% (mark 20%). That misses.", "1/ε between undoped oxides or their axes, in r²SCAN+rVV10, PBEsol and the LDA: 20 changes are off by 23%, 24% and 26% of their mean size (mark 50%); the sign is right in 20, 20 and 20 of 20 (mark 80%). That passes. Scored again afterwards, with each polar cell's own permittivity: 20 changes are off by 24%, 26% and 26% of their mean size; the sign is right in 20, 19 and 20 of 20.", "Whether a crystal, alloy or strained film is ferroelectric when cold, in r²SCAN+rVV10, PBEsol and the LDA: it's right in 17, 15 and 17 of 19 (mark 80%). That passes.", "Anatase's soft mode under strain, with no measurement on strained rutile, in r²SCAN+rVV10, PBEsol and the LDA: 3 changes are off by 113%, 121% and 62% of their mean size (mark 50%); the sign is right in 3, 3 and 3 of 3 (mark 100%). That misses.", "SrTiO₃'s permittivity between ±1 MV/cm at room temperature, from a fit that is probably extrapolated, and which of two directions in rutile a field lowers more, in r²SCAN+rVV10, PBEsol and the LDA: 1 value is off by 39%, 54% and 17%, or with signs 39%, 54% and 17% (mark 30%); the sign is right in 1, 1 and 1 of 1 (mark 100%). That misses.", "Undoped oxides' soft modes at room temperature, in r²SCAN+rVV10, PBEsol and the LDA: 11 values are off by a mean 17%, 27% and 15%, or with signs −14%, −27% and −9% (mark 15%). That misses.", "Lattice constants from rutile to RuO₂, IrO₂ and SnO₂, in r²SCAN+rVV10, PBEsol and the LDA: 6 changes are off by 10%, 17% and 16% of their mean size (mark 20%); the sign is right in 6, 6 and 6 of 6 (mark 100%). That passes.", "Undoped oxides' lattice constants at room temperature, in r²SCAN+rVV10, PBEsol and the LDA: 12 values are off by a mean 0.2%, 0.3% and 1.2%, or with signs −0.2%, −0.3% and −1.2% (mark 0.5%). That passes.", "Undoped oxides' optical permittivity, which for the first method is PBEsol's on its structure, in r²SCAN+rVV10, PBEsol and the LDA: 7 values are off by a mean 15%, 16% and 15%, or with signs 15%, 16% and 15% (mark 10%). That misses.", "Undoped oxides' gaps, mostly optical ones, in HSE06, the dielectric-dependent hybrid, r²SCAN+rVV10, PBEsol and the LDA: 18 values are off by a mean 8%, 6%, 29%, 42% and 40%, or with signs −2.6%, 3.0%, −29%, −42% and −40% (mark 10%); 11 changes are off by 38%, 20%, 38%, 48% and 43% of their mean size (mark 50%); the sign is right in 10, 11, 10, 9 and 10 of 11 (mark 80%). That passes.", "Undoped CaTiO₃'s permittivity in r²SCAN+rVV10 is about 290 to 590 along its axes, against a measured 170 at room temperature (quoted by Železný and others).", "A ferroelectric cell's permittivity is that of one frozen domain. So a dopant or strain that makes it more polar can lower it here, and yet raise it at room temperature, by bringing the Curie point nearer. No such permittivity has a check against measurements.", "A finer k-mesh moved a soft mode's force constant by up to 0.1 eV/Å² in rutile, anatase and SrTiO₃, which is about 3% of a permittivity of 100, and 30% of one of 1,000. Equivalent axes can differ by as much. Four cases were repeated whole on finer meshes, which moved their gaps by under 1%.", "In the first 63 repeats in Quantum ESPRESSO, with other potentials, PBEsol's 1/ε differed by a median 3%. Soft crystals differed more: KTaO₃'s permittivity was about 330 here and 2,500 there, and BaO's 109 and 75.", "The learned potential slightly favours polar forms. Of the first 135 cells that were searched again from another seed, two ended lower, by 1 and 4 meV per formula unit. "], "doubts": ["Some of these results are doubtful; see the notes after them."], "static_permittivity_normal_to_the_film": {"PBEsol": 281, "LDA": 201}, "principal_static_permittivities": {"PBEsol": [256, 303, 310], "LDA": [145, 236, 350]}, "normal to the film": {"static_permittivity's_numerical_range": {"PBEsol": [254, 315], "LDA": [188, 218]}, "permittivity_between_fields_of_±1_MV_per_cm": {"PBEsol": 245, "LDA": 159}, "polarisation_gained_in_each_field_uC_per_cm2": {"PBEsol": [21.56, 21.56], "LDA": [14.0, 14.0]}, "energy_stored_in_each_field_J_per_cm3": {"PBEsol": [6.98, 6.98], "LDA": [6.24, 6.24]}}, "its_share_of_the_ions'_permittivity": {"PBEsol": [0.51, 0.51, 0.61], "LDA": [0.58, 0.58, 0.25]}, "the_cell's_lowest_and_highest_optical_vibration_per_cm": {"PBEsol": [83, 796]}, "gap_eV": {"PBEsol": 2.46, "LDA": 2.38, "HSE06": 3.93, "dielectric-dependent hybrid": 3.83}, "dielectric-dependent_hybrid's_share_of_exact_exchange": 0.159, "space_group": {"r²SCAN+rVV10": "Pnma", "PBEsol": "Pmn2_1, with a polar distortion", "LDA": "Pnma"}, "a_b_c_A": {"PBEsol": [3.82, 3.82, 3.788], "LDA": [3.783, 3.783, 3.75]}, "angles_deg": {"PBEsol": [90.0, 90.0, 89.5], "LDA": [90.0, 90.0, 89.5]}, "volume_per_formula_unit_A3": {"PBEsol": 55.28, "LDA": 53.67}, "polarisation_of_the_ions'_shifts_by_formal_charges_uC_per_cm2": {"PBEsol": 7.5, "LDA": 0.0}, "as_a_film": {"energy_over_the_stress-free_cell_meV_per_formula_unit": {"PBEsol": 2.5, "LDA": 3.5}}, "notes_on_the_results": {"doubts": ["In r²SCAN+rVV10 a vibration that carries a dipole is so soft that the static permittivity normal to the film is uncertain by more than 20%.", "The functionals differ more than twofold on the static permittivity normal to the film.", "The cell has a polar distortion in PBEsol but not in r²SCAN+rVV10 and the LDA, so their static permittivities lie on opposite sides of a polar instability.", "In PBEsol the cell is polar, so its permittivity may be a frozen ferroelectric's, and far from that at room temperature.", "In r²SCAN+rVV10 a vibration is so flat that the space group, and the directions of any tilts or polarisation, aren't settled."]}, "run_times": ["a search with the learned potential PET-MAD, 2 runs (20 atoms): 85 to 93 s each on 16 vCPUs (AMD EPYC).", "PBEsol relaxation in VASP, 5 runs (20 atoms): 103 to 207 s each on 16 vCPUs (AMD EPYC, Intel Xeon).", "PBEsol forces on displaced atoms in VASP, 6 runs (20 atoms): 564 to 1,042 s each on 16 vCPUs (AMD EPYC, Intel Xeon).", "r²SCAN+rVV10 relaxation in VASP, 2 runs (20 atoms): 630 to 925 s each on 16 vCPUs (AMD EPYC).", "PBEsol permittivity and Born charges by perturbation theory in VASP, 3 runs (20 atoms): 571 to 872 s each on 16 vCPUs (AMD EPYC).", "r²SCAN+rVV10 forces on displaced atoms in VASP, 7 runs (20 atoms): 498 to 1,066 s each on 16 vCPUs (AMD EPYC, Intel Xeon).", "r²SCAN+rVV10 relaxation under constant forces in VASP, 2 runs (20 atoms): 1,061 to 1,442 s each on 16 vCPUs (AMD EPYC, Intel Xeon).", "r²SCAN+rVV10 levels on a fine mesh in VASP (20 atoms): 320 s on 16 vCPUs (AMD EPYC).", "PBEsol relaxation under constant forces in VASP (20 atoms): 475 s on 16 vCPUs (AMD EPYC).", "PBEsol levels on a fine mesh in VASP, 3 runs (20 atoms): 107 to 164 s each on 16 vCPUs (AMD EPYC, Intel Xeon).", "LDA relaxation in VASP, 2 runs (20 atoms): 141 to 222 s each on 16 vCPUs (AMD EPYC).", "LDA forces on displaced atoms in VASP, 3 runs (20 atoms): 151 to 907 s each on 16 vCPUs (AMD EPYC).", "LDA permittivity and Born charges by perturbation theory in VASP (20 atoms): 471 s on 16 vCPUs (AMD EPYC).", "LDA relaxation under constant forces in VASP (20 atoms): 289 s on 16 vCPUs (AMD EPYC).", "LDA levels on a fine mesh in VASP (20 atoms): 155 s on 16 vCPUs (AMD EPYC).", "HSE06 single point in VASP, 2 runs (20 atoms): 386 to 455 s each on 32 vCPUs (AMD EPYC).", "dielectric-dependent hybrid single point in VASP (20 atoms): 261 s on 32 vCPUs (Intel Xeon)."]}